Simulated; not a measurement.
{"formula": "C5HBrClN3S", "space_group": "P2_1/c", "property": "refractive index and optical absorption", "method": {"name": "r²SCAN+rVV10 by independent particles, moved to HSE06's gap, without excitons, local fields, phonons or spin–orbit coupling", "program": "dft", "known_error": "In our tests on three crystals of molecules or rare-gas atoms the refractive index was 6 to 9% too high, partly because their relaxed cells are denser than the measured ones."}, "notes": ["Local fields, which are strong in a molecule or a molecular ion, would lower the index most along its bonds, and can halve the birefringence.", "The onsets rest on HSE06's gap, which is too narrow in such crystals, and leave out excitons, which lower a real edge and so take back much of that error, or reverse it. In our two tests, that gap lay 0.3 and 0.4 eV above the measured edge of absorption.", "The remaining notes are on the crystal's structure and ground state.", "In a crystal of molecules, the gap in r²SCAN+rVV10 was typically 35 to 45% narrower than by G₀W₀ in our tests."], "values": {"refractive_index_at_long_wavelengths": 1.99, "electronic_permittivity": 3.96, "refractive_index_at_589_nm": 2.11, "refractive_index_at_589_nm_by_polarisation": {"at 32° from a": 1.61, "at 32° from c": 2.26, "along b": 2.38}, "birefringence_at_long_wavelengths": 0.613, "birefringence_at_589_nm": 0.777, "abbe_number": 7.8, "onset_of_direct_absorption_at_1_per_μm_eV": 2.85, "onset_above_band_gap_eV": 0.02, "onset_of_direct_absorption_at_10_per_μm_eV": 2.98, "direct_absorption_at_589_nm_per_μm": 0, "efficiency_of_an_ideal_solar_cell_0.5_μm_thick_by_direct_absorption_percent": 6.4}, "structure": {"cell": {"a": 3.902, "b": 17.115, "c": 10.733, "beta": 89.94}, "sites": [["C", "4e", 0.0053, 0.1966, 0.2007], ["C", "4e", 0.0923, 0.1263, 0.2537], ["C", "4e", 0.2764, 0.2296, 0.8502], ["C", "4e", 0.281, 0.1279, 0.3657], ["C", "4e", 0.3793, 0.2023, 0.4154], ["H", "4e", 0.1462, 0.699, 0.3837], ["N", "4e", 0.0946, 0.2328, 0.7493], ["N", "4e", 0.385, 0.0679, 0.436], ["N", "4e", 0.443, 0.6969, 0.9786], ["S", "4e", 0.4144, 0.6053, 0.9463], ["Br", "4e", 0.0398, 0.5307, 0.317], ["Cl", "4e", 0.4002, 0.1398, 0.9085]], "relaxed_in": "r²SCAN+rVV10", "starting_structure": "a measured one from the Crystallography Open Database"}, "ground_state": {"method": "r²SCAN+rVV10", "program": "dft", "energy_above_hull_meV_per_atom": 279, "magnetic_order": "none"}, "notes_on_the_results": {"notes": ["Every transition is moved up by 0.70 eV, which makes the least direct gap 2.83 eV, as in HSE06. That is also its band gap.", "The transition across r²SCAN+rVV10's least direct gap, at Γ, is weak: its Kane energy 2|p|²/m is 0.14 eV, as a mean over polarisations. The first transition at that point whose mean Kane energy is 1 eV or more lies 1.69 eV higher.", "Some polarisation reaches 1 per μm at 2.83 eV, and at 2.97 eV all of them do, a spread of 0.14 eV. The first polarisation lies at 23° from c and the last at 26° from a, 87° apart.", "Up to 10 eV, the mean ε₂, smoothed by 0.1 eV, has 5 peaks, of which the lowest in energy and the most prominent are 2.7 at 3.4 eV, 5.9 at 4.6 eV, 3.8 at 5.4 eV and 3.0 at 7.2 eV.", "Sunlight (AM1.5G) offers 2.9 mA/cm² above the band gap of 2.83 eV, of which a film 500 nm thick on a mirror, with no reflection at its front, absorbs 2.7. With only the radiative loss of a perfect absorber with that gap, a film's efficiency would be 6.4%."]}, "run_times": {"this_property": ["HSE06 single point with band energies (48 atoms, 12 k-points, bands at 4 k-points): 62 s on 32 vCPUs (Intel Xeon).", "r²SCAN+rVV10 single point with independent-particle optics (48 atoms, 24 k-points, 12-point k-mesh for the optics, 262 bands, k·p interpolation between the k-points): 37 s on 16 vCPUs (AMD EPYC).", "r²SCAN+rVV10 single point with independent-particle optics (48 atoms, 24 k-points, 1 k-point for the optics, 69 empty bands): 29 s on 16 vCPUs (AMD EPYC).", "Together these used 51 vCPU-minutes."]}}